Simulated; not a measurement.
{"formula": "Y2CuS4", "space_group": "P2_1/c", "property": "band gap under pressure", "method": {"name": "r²SCAN, from cells of slightly less and more volume with the shape and atoms relaxed, at 0 K", "program": "dft", "known_error": "In our tests of r²SCAN on nine mostly stiff crystals without moments, the gap's dE/d ln V was on average 1.0 eV from the measured one and its dE/dP 7 meV per GPa, though a soft crystal's error per GPa can be many times that."}, "notes": ["The remaining notes are on the crystal's structure and ground state.", "r²SCAN puts Cu's and Ag's filled d levels too high, so such a compound's gap is typically 0.6 to 1.1 eV too narrow, and can close."], "caution": "Some of these results are doubtful; see the notes after them.", "structure": {"cell": {"a": 7.491, "b": 7.119, "c": 10.806, "beta": 105.92}, "sites": [["Y", "4e", 0.043, 0.1312, 0.3271], ["Y", "4e", 0.4335, 0.1891, 0.133], ["Cu", "4e", 0.2104, 0.6636, 0.5021], ["S", "4e", 0.0623, 0.2025, 0.5933], ["S", "4e", 0.2578, 0.6122, 0.7147], ["S", "4e", 0.2921, 0.0654, 0.8819], ["S", "4e", 0.3775, 0.5381, 0.0244]], "relaxed_in": "r²SCAN", "starting_structure": "a guess, made by putting other elements into another crystal's structure, and relaxing or resizing it with learned potentials"}, "values": {"gap_slope_with_pressure_meV_per_GPa": -17.1, "gap_slope_with_log_volume_eV": 1.01, "least_direct_gap_slope_with_log_volume_eV": null, "hydrostatic_bulk_modulus_GPa": 59.4}, "ground_state": {"method": "r²SCAN", "program": "dft", "energy_above_hull_meV_per_atom": 60, "band_gap_eV": 1.97, "magnetic_order": "none"}, "notes_on_the_results": {"notes": ["With 2% less and more volume (steps of 0.02 in ln V), and the shape and atoms relaxed, the pressure changes by +1.26 and −1.11 GPa, which is a bulk modulus of 59.4 GPa. Each 1% of volume changes a by 0.05%, b by 0.27% and c by 0.81%, and the angles too.", "The r²SCAN gap changes by −19 meV when squeezed and by +21 meV when stretched, so dE/d ln V is 1.01 eV and dE/dP is −17.1 meV per GPa.", "The least direct gap changes by −39 meV when squeezed and by +28 meV when stretched. Those make no single slope. The squeezed side alone gives a dE/d ln V of 1.93 eV and the stretched side 1.38, and neither counts as a result.", "The remaining notes are on the crystal's structure and ground state.", "The crystal's relaxation moved far from the starting structure."]}, "run_times": {"this_property": ["r²SCAN relaxation in a fixed cell, 9 runs (28 atoms, 72 k-points): from 15 s (3 steps) to 97 s (5 steps) on 16 vCPUs, summing to 7.7 min.", "r²SCAN single point with band energies, 3 runs (28 atoms, 18 k-points, bands at 46 k-points): 23 to 30 s each on 16 vCPUs (Intel Xeon), summing to 83 s.", "Together these used 2.4 vCPU-hours."]}}